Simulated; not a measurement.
{"material": "α-FeSi₂ on Cd₂SeTe(001)", "family": "semiconductors under one contact", "design": {"semiconductor": "Cd2SeTe", "face": "(001)", "contact": "alpha-FeSi2"}, "name": "α-FeSi₂ on Cd₂SeTe(001)", "semiconductor": "Cd2SeTe", "semiconductor_face": "(001)", "contact": "alpha-FeSi2", "contact_structure": "tetragonal", "contact_space_group": "P4/mmm", "spin": "none, so any magnetic order is left out", "terminating_element": null, "segregated_element": null, "method": "Periodic cells of alternating semiconductor and contact, each with two interfaces and its own orientation of the contact, which takes the strain. The learned potential PET-MAD chose each cell's endings and arrangement. Our DFT code then relaxed all but the semiconductor's middle in r²SCAN (PAW, 480 eV). A barrier joins r²SCAN's Fermi level to the bulk's HSE06 band edges through the electrostatic potential in that middle, with spin–orbit coupling in the valence edge. It and the interface energy are means of the cell's two interfaces. The interface energy is against the bulk semiconductor and the strained contact, whose strain energy is the learned potential's, at the chemical potentials given, which are in the middle of any range that is left free, and against the pure element for any added atoms. That with no reservoir has each cell at the potentials that favour it least, of those that the two crystals allow with the difference between the two mixed elements held as given. A relaxation has settled once its forces are under 0.12 eV/Å and the next step promises under 0.03 eV, or once they are under 0.35 eV/Å and two steps have gained under 0.03 eV.", "check_against_measurements": {"summary": "The calculated electron barriers were compared with 84 published values, for cleanly laid metals and a few silicides on 16 semiconductors, and their difference between two semiconductors under one contact was 0.42 eV off (root mean square), or 0.38 eV without two partly finished cases. Diamond, SiC, GaN and ZnO were then set aside, as their barriers had been 0.6 to 1.2 eV off in separate checks of changing the contact, and on the other eleven it was 0.30 eV off, against 0.58 eV for predicting none, with barriers that were 0.16 eV too low on average, and nearly 0.4 eV on ZnS, ZnTe and CdTe. The difference between two contacts on one III–V crystal was worse than predicting none, and so was that between two nitrides or other such compounds on Si or Ge. On Ge, counting a later comparison, six of the seven contacts that were calculated under 0.35 eV measure 0.49 to 0.60. The ordered alloys, InAs, GaSb, AlSb, AlP, BP, BAs, BeTe, CdSe, the polar faces of CdS, compound contacts on any of these but Si and Ge, hole barriers, interface energies and the effect of changing the face are unchecked.", "properties": {"electron barrier": {"bar": "missed, with an error in a change of 0.42 eV, against a bar of 0.40 and 1.50 for predicting no change, once two partly finished cases are counted", "least_change_taken_as_resolved": "0.45 eV"}}, "failed": {"a barrier's change between two contacts on one III–V crystal": "an error in a change of 0.22 eV, against a bar of 0.40 and 0.17 for predicting no change", "a barrier's change between two nitrides or other such compounds on Si or Ge": "an error in a change of 0.36 eV, against a bar of 0.40 and 0.26 for predicting no change"}}, "notes": ["every interface is clean and at 0 K; the search lets the outer 3 to 4 Å of each crystal mix, which for a reactive metal can take up most or all of the contact, as that may be only 11 Å thick", "the search is short and can miss the lowest arrangement, and the barriers have no image lowering or band bending", "the k-mesh is shifted to leave out the zone's centre, so states at a band's very edge aren't sampled; a negative barrier means that the Fermi level lies in the band, and its size is rough", "VASP supplied the band edges' small steps from the k-mesh to the true extrema, and the spin–orbit shift", "the two mixed elements' chemical potentials differ as the energies of formation of CdSe and CdTe do, or as nearly as the contact allows", "Cd₂SeTe is an ordered crystal, which stands for the alloy with equal parts", "a parent compound's calculated gap is 0.2 to 0.4 eV too narrow, so this crystal's is probably narrower than the real alloy's"], "caution": "Some of these results are doubtful; see the notes after them.", "electron_barrier_eV": 0.18, "hole_barrier_eV": 0.91, "hse06_band_gap_eV": 1.1, "interface_energy_J_per_m2": 1.85, "interface_energy_with_no_reservoir_J_per_m2": 2.37, "values_are": "means over the cells", "cells_without_a_result": 0, "barrier_standard_error_eV": 0.11, "barrier_standard_error_is": "from the difference between a cell's two interfaces", "chemical_potentials_against_the_elements_eV": {"Cd": -0.55, "Se": -0.95, "Te": -0.55, "Fe": -0.32, "Si": -0.16}, "cells": [{"contact_face": "(001)", "contact_strains_percent": [4.0, 4.0], "area_angstrom2": 101.3, "formula": "Cd45Fe39Se27Si61Te26", "electron_barrier_eV": 0.18, "hole_barrier_eV": 0.92, "interface_energy_J_per_m2": 1.68, "rough_electron_barriers_at_the_semiconductors_upper_and_lower_faces_from_the_field_in_its_middle_eV": [-0.05, 0.4], "k_mesh": [4, 4, 1], "largest_force_eV_per_angstrom": 0.082, "relaxation_settled": true, "thickest_mixed_layer_angstrom": 0.1, "contact_atoms": 100, "contact_atoms_over_3.6_angstrom_from_the_semiconductors": 62, "structure_from_the_learned_potential": {"lattice_angstrom": [[-9.0, 4.501, 0.0], [-4.5, -9.002, 0.0], [4.273, 2.024, 43.329]], "species": ["Si", "Si", "Si", "Si", "Si", "Si", "Si", "Si", "Si", "Si", "Si", "Si", "Si", "Fe", "Fe", "Fe", "Fe", "Fe", "Fe", "Fe", "Fe", "Fe", "Fe", "Fe", "Fe", "Fe", "Si", "Si", "Si", "Si", "Si", "Si", "Si", "Se", "Si", "Si", "Se", "Se", "Se", "Se", "Se", "Se", "Cd", "Cd", "Cd", "Cd", "Cd", "Te", "Te", "Te", "Te", "Te", "Cd", "Cd", "Cd", "Cd", "Cd", "Se", "Se", "Se", "Se", "Se", "Cd", "Cd", "Cd", "Cd", "Cd", "Te", "Te", "Te", "Te", "Te", "Cd", "Cd", "Cd", "Cd", "Cd", "Se", "Se", "Se", "Se", "Se", "Cd", "Cd", "Cd", "Cd", "Cd", "Te", "Te", "Te", "Te", "Te", "Cd", "Cd", "Cd", "Cd", "Cd", "Se", "Se", "Se", "Se", "Se", "Cd", "Cd", "Cd", "Cd", "Cd", "Te", "Te", "Te", "Te", "Te", "Cd", "Cd", "Cd", "Cd", "Cd", "Se", "Se", "Se", "Se", "Se", "Cd", "Cd", "Cd", "Cd", "Cd", "Te", "Te", "Te", "Te", "Te", "Te", "Fe", "Fe", "Fe", "Fe", "Fe", "Fe", "Fe", "Fe", "Fe", "Fe", "Fe", "Fe", "Fe", "Si", "Si", "Si", "Si", "Si", "Si", "Si", "Si", "Si", "Si", "Si", "Si", "Si", "Si", "Si", "Si", "Si", "Si", "Si", "Si", "Si", "Si", "Si", "Si", "Si", "Si", "Fe", "Fe", "Fe", "Fe", "Fe", "Fe", "Fe", "Fe", "Fe", "Fe", "Fe", "Fe", "Fe", "Si", "Si", "Si", "Si", "Si", "Si", "Si", "Si", "Si", "Si", "Si", "Si", "Si"], "cartesian_positions_angstrom": [[-4.715, -0.854, -18.834], [-6.135, 1.563, -18.831], [-8.558, 0.124, -18.83], [-5.86, -4.694, -18.803], [-12.049, -4.956, -18.796], [-0.974, -1.854, -18.797], [-10.955, -1.231, -18.77], [-2.355, 0.536, -18.773], [-4.442, -7.079, -18.763], [-7.157, -2.282, -18.748], [-3.344, -3.286, -18.741], [-9.613, -3.618, -18.708], [-8.243, -6.044, -18.639], [-6.641, -0.299, -17.645], [-5.241, -2.791, -17.622], [-10.381, 0.703, -17.576], [-3.888, -5.218, -17.545], [-8.063, 2.112, -17.529], [-10.235, -5.539, -17.5], [-2.828, -1.307, -17.506], [-6.295, -6.6, -17.48], [-7.691, -4.107, -17.455], [-4.276, 0.952, -17.451], [-11.523, -3.088, -17.415], [-0.439, 0.016, -17.414], [-9.076, -1.68, -17.361], [-8.458, 0.241, -16.242], [-6.161, 1.525, -16.208], [-5.762, -4.629, -16.197], [-12.171, -5.09, -16.137], [-11.083, -0.952, -16.119], [-1.047, -1.981, -16.116], [-2.342, 0.629, -16.086], [-4.808, -1.15, -16.062], [-4.472, -6.988, -16.037], [-9.965, -3.938, -15.991], [-8.146, -2.82, -15.431], [-7.15, 0.554, -14.233], [-11.357, -4.588, -13.99], [-10.771, -0.618, -13.894], [-2.642, 0.279, -13.854], [-5.767, -4.478, -13.842], [-1.5, -2.289, -13.552], [-3.849, -6.712, -13.515], [-6.882, -6.499, -12.496], [-6.851, 2.347, -12.234], [-6.673, -2.526, -12.059], [-9.225, -2.344, -11.129], [-4.138, -2.195, -11.107], [-9.283, 2.216, -10.965], [-4.544, -6.748, -10.831], [-9.044, -6.691, -10.769], [-9.008, -0.17, -9.369], [-4.422, -4.346, -9.321], [-4.515, -0.13, -9.276], [-9.056, 4.456, -9.24], [-8.98, -4.328, -9.186], [-11.287, -4.506, -7.787], [-11.212, -0.004, -7.795], [-6.689, -4.479, -7.806], [-6.783, -0.011, -7.84], [-2.286, -0.003, -7.761], [-6.75, 2.25, -6.324], [-11.251, -2.25, -6.324], [-6.75, -6.751, -6.324], [-6.75, -2.25, -6.324], [-2.25, -2.25, -6.324], [-4.5, 2.25, -4.631], [-9.0, -2.25, -4.631], [-4.5, -6.751, -4.631], [-4.5, -2.25, -4.631], [-9.0, 2.25, -4.631], [-9.0, -4.501, -2.94], [-9.0, 0.0, -2.94], [-4.5, -4.501, -2.94], [-4.5, 0.0, -2.94], [0.0, 0.0, -2.94], [-11.251, -4.501, -1.47], [-11.251, 0.0, -1.47], [-6.75, -4.501, -1.47], [-6.75, 0.0, -1.47], [-2.25, 0.0, -1.47], [-6.75, 2.25, 0.0], [-11.251, -2.25, 0.0], [-6.75, -6.751, 0.0], [-6.75, -2.25, 0.0], [-2.25, -2.25, 0.0], [-4.5, 2.25, 1.693], [-9.0, -2.25, 1.693], [-4.5, -6.751, 1.693], [-4.5, -2.25, 1.693], [-9.0, 2.25, 1.693], [-9.0, -4.501, 3.384], [-9.0, 0.0, 3.384], [-4.5, -4.501, 3.384], [-4.5, 0.0, 3.384], [0.0, 0.0, 3.384], [-11.251, -4.501, 4.854], [-11.251, 0.0, 4.854], [-6.75, -4.501, 4.854], [-6.75, 0.0, 4.854], [-2.25, 0.0, 4.854], [-6.75, 2.25, 6.324], [-11.251, -2.25, 6.324], [-6.75, -6.751, 6.324], [-6.75, -2.25, 6.324], [-2.25, -2.25, 6.324], [-4.509, 2.285, 8.019], [-8.969, -2.355, 8.083], [-4.498, -6.85, 7.97], [-4.52, -2.2, 8.059], [-9.008, 2.297, 8.03], [-4.381, -4.579, 9.541], [-9.102, -0.006, 9.602], [-4.519, 0.092, 9.735], [-9.133, -4.617, 9.862], [-13.486, -4.494, 9.824], [-2.314, 0.227, 11.202], [-11.271, -0.2, 11.133], [-6.556, -4.727, 11.192], [-11.29, -4.318, 11.282], [-6.882, 0.257, 11.271], [-2.22, -2.238, 11.51], [-6.844, -2.243, 11.575], [-11.378, -5.112, 13.728], [-5.546, -4.95, 13.72], [-7.191, 0.843, 13.97], [-5.028, -1.565, 14.292], [-8.698, -6.799, 14.309], [-5.194, -8.014, 14.32], [-8.063, -2.983, 14.33], [-11.368, -1.794, 14.337], [-1.498, -2.633, 14.411], [-4.468, -5.986, 15.898], [-5.888, -3.444, 15.897], [-12.135, -3.773, 15.938], [-7.189, -1.139, 15.939], [-6.173, 2.685, 15.95], [-4.795, 0.304, 16.013], [-8.284, -4.885, 16.025], [-6.909, -7.315, 16.075], [-11.044, -0.026, 16.076], [-8.667, 1.362, 16.074], [-3.4, -2.125, 16.09], [-1.035, -0.741, 16.099], [-9.684, -2.451, 16.116], [-3.992, -4.047, 17.134], [-6.359, -5.379, 17.134], [-10.227, -4.413, 17.136], [-8.077, 3.267, 17.146], [-6.711, 0.816, 17.151], [-9.099, -0.54, 17.181], [-2.928, -0.208, 17.22], [-5.359, -1.612, 17.231], [-4.963, -7.799, 17.242], [-7.702, -2.979, 17.239], [-11.641, -1.939, 17.242], [-8.84, -6.778, 17.244], [-1.506, -2.644, 17.328], [-1.526, -2.647, 19.604], [-3.973, -4.033, 19.516], [-11.588, -1.949, 19.551], [-4.976, -7.826, 19.558], [-2.915, -0.227, 19.55], [-5.344, -1.614, 19.556], [-7.734, -2.985, 19.552], [-6.355, -5.396, 19.508], [-8.807, -6.799, 19.551], [-6.716, 0.818, 19.518], [-9.126, -0.558, 19.528], [-10.196, -4.389, 19.5], [-8.091, 3.245, 19.519], [-3.448, -2.133, 20.906], [-5.852, -3.5, 20.921], [-4.47, -5.914, 20.901], [-6.892, -7.31, 20.884], [-4.822, 0.292, 20.891], [-7.234, -1.081, 20.906], [-9.661, -2.466, 20.861], [-8.277, -4.883, 20.876], [-6.199, 2.722, 20.899], [-8.612, 1.337, 20.911], [-11.058, -0.052, 20.899], [-12.074, -3.851, 20.89], [-1.001, -0.737, 20.907], [-1.538, -2.654, 22.22], [-3.954, -4.025, 22.298], [-11.56, -1.945, 22.223], [-4.974, -7.823, 22.2], [-2.926, -0.224, 22.239], [-5.338, -1.594, 22.266], [-7.772, -2.969, 22.214], [-6.373, -5.398, 22.199], [-8.798, -6.8, 22.196], [-6.706, 0.812, 22.232], [-9.147, -0.573, 22.226], [-10.174, -4.354, 22.209], [-8.084, 3.248, 22.248]]}, "structure_relaxed_in_r2scan": {"lattice_angstrom": [[-9.0, 4.501, 0.0], [-4.5, -9.002, 0.0], [4.273, 2.03, 43.419]], "species": ["Si", "Si", "Si", "Si", "Si", "Si", "Si", "Si", "Si", "Si", "Si", "Si", "Si", "Fe", "Fe", "Fe", "Fe", "Fe", "Fe", "Fe", "Fe", "Fe", "Fe", "Fe", "Fe", "Fe", "Si", "Si", "Si", "Si", "Si", "Si", "Si", "Se", "Si", "Si", "Se", "Se", "Se", "Se", "Se", "Se", "Cd", "Cd", "Cd", "Cd", "Cd", "Te", "Te", "Te", "Te", "Te", "Cd", "Cd", "Cd", "Cd", "Cd", "Se", "Se", "Se", "Se", "Se", "Cd", "Cd", "Cd", "Cd", "Cd", "Te", "Te", "Te", "Te", "Te", "Cd", "Cd", "Cd", "Cd", "Cd", "Se", "Se", "Se", "Se", "Se", "Cd", "Cd", "Cd", "Cd", "Cd", "Te", "Te", "Te", "Te", "Te", "Cd", "Cd", "Cd", "Cd", "Cd", "Se", "Se", "Se", "Se", "Se", "Cd", "Cd", "Cd", "Cd", "Cd", "Te", "Te", "Te", "Te", "Te", "Cd", "Cd", "Cd", "Cd", "Cd", "Se", "Se", "Se", "Se", "Se", "Cd", "Cd", "Cd", "Cd", "Cd", "Te", "Te", "Te", "Te", "Te", "Te", "Fe", "Fe", "Fe", "Fe", "Fe", "Fe", "Fe", "Fe", "Fe", "Fe", "Fe", "Fe", "Fe", "Si", "Si", "Si", "Si", "Si", "Si", "Si", "Si", "Si", "Si", "Si", "Si", "Si", "Si", "Si", "Si", "Si", "Si", "Si", "Si", "Si", "Si", "Si", "Si", "Si", "Si", "Fe", "Fe", "Fe", "Fe", "Fe", "Fe", "Fe", "Fe", "Fe", "Fe", "Fe", "Fe", "Fe", "Si", "Si", "Si", "Si", "Si", "Si", "Si", "Si", "Si", "Si", "Si", "Si", "Si"], "cartesian_positions_angstrom": [[-4.718, -0.848, -18.864], [-6.136, 1.572, -18.844], [-8.559, 0.12, -18.838], [-5.838, -4.666, -18.799], [-12.047, -4.973, -18.814], [-0.98, -1.868, -18.807], [-10.96, -1.234, -18.783], [-2.352, 0.547, -18.779], [-4.424, -7.087, -18.776], [-7.171, -2.28, -18.752], [-3.34, -3.295, -18.752], [-9.606, -3.634, -18.728], [-8.238, -6.046, -18.659], [-6.631, -0.285, -17.636], [-5.237, -2.766, -17.625], [-10.381, 0.7, -17.553], [-3.891, -5.243, -17.526], [-8.071, 2.108, -17.525], [-10.248, -5.54, -17.498], [-2.834, -1.305, -17.497], [-6.263, -6.586, -17.481], [-7.686, -4.112, -17.445], [-4.287, 0.945, -17.454], [-11.528, -3.112, -17.391], [-0.435, 0.009, -17.414], [-9.094, -1.694, -17.396], [-8.464, 0.215, -16.248], [-6.174, 1.537, -16.21], [-5.764, -4.614, -16.189], [-12.164, -5.094, -16.14], [-11.067, -1.012, -16.13], [-1.043, -1.973, -16.086], [-2.357, 0.65, -16.099], [-4.789, -1.148, -16.034], [-4.464, -7.034, -16.016], [-9.966, -3.941, -15.956], [-8.133, -2.798, -15.465], [-7.151, 0.53, -14.252], [-11.293, -4.621, -13.993], [-10.766, -0.642, -13.914], [-2.688, 0.328, -13.865], [-5.753, -4.429, -13.837], [-1.46, -2.254, -13.55], [-3.856, -6.751, -13.521], [-6.87, -6.462, -12.488], [-6.856, 2.325, -12.186], [-6.697, -2.502, -12.06], [-9.239, -2.336, -11.106], [-4.164, -2.178, -11.094], [-9.29, 2.21, -10.935], [-4.536, -6.747, -10.812], [-9.033, -6.686, -10.746], [-9.006, -0.175, -9.34], [-4.426, -4.339, -9.318], [-4.516, -0.12, -9.254], [-9.056, 4.462, -9.225], [-8.976, -4.32, -9.163], [-11.287, -4.505, -7.775], [-11.218, -0.004, -7.783], [-6.684, -4.481, -7.791], [-6.783, -0.009, -7.821], [-2.284, -0.002, -7.748], [-6.75, 2.25, -6.324], [-11.251, -2.25, -6.324], [-6.75, -6.751, -6.324], [-6.75, -2.25, -6.324], [-2.25, -2.25, -6.324], [-4.5, 2.25, -4.631], [-9.0, -2.25, -4.631], [-4.5, -6.751, -4.631], [-4.5, -2.25, -4.631], [-9.0, 2.25, -4.631], [-9.0, -4.501, -2.94], [-9.0, 0.0, -2.94], [-4.5, -4.501, -2.94], [-4.5, 0.0, -2.94], [0.0, 0.0, -2.94], [-11.251, -4.501, -1.47], [-11.251, 0.0, -1.47], [-6.75, -4.501, -1.47], [-6.75, 0.0, -1.47], [-2.25, 0.0, -1.47], [-6.75, 2.25, 0.0], [-11.251, -2.25, 0.0], [-6.75, -6.751, 0.0], [-6.75, -2.25, 0.0], [-2.25, -2.25, 0.0], [-4.5, 2.25, 1.693], [-9.0, -2.25, 1.693], [-4.5, -6.751, 1.693], [-4.5, -2.25, 1.693], [-9.0, 2.25, 1.693], [-9.0, -4.501, 3.384], [-9.0, 0.0, 3.384], [-4.5, -4.501, 3.384], [-4.5, 0.0, 3.384], [0.0, 0.0, 3.384], [-11.251, -4.501, 4.854], [-11.251, 0.0, 4.854], [-6.75, -4.501, 4.854], [-6.75, 0.0, 4.854], [-2.25, 0.0, 4.854], [-6.75, 2.25, 6.324], [-11.251, -2.25, 6.324], [-6.75, -6.751, 6.324], [-6.75, -2.25, 6.324], [-2.25, -2.25, 6.324], [-4.509, 2.283, 8.002], [-8.973, -2.359, 8.068], [-4.501, -6.862, 7.956], [-4.521, -2.198, 8.04], [-9.007, 2.306, 8.019], [-4.406, -4.582, 9.52], [-9.115, -0.006, 9.584], [-4.522, 0.092, 9.731], [-9.14, -4.625, 9.861], [-13.504, -4.489, 9.839], [-2.328, 0.22, 11.205], [-11.292, -0.216, 11.087], [-6.578, -4.748, 11.161], [-11.296, -4.274, 11.273], [-6.886, 0.249, 11.212], [-2.258, -2.255, 11.531], [-6.836, -2.253, 11.55], [-11.411, -5.152, 13.712], [-5.579, -4.956, 13.719], [-7.212, 0.795, 13.95], [-5.01, -1.564, 14.264], [-8.718, -6.798, 14.288], [-5.177, -8.023, 14.28], [-8.042, -2.961, 14.299], [-11.36, -1.791, 14.315], [-1.487, -2.639, 14.394], [-4.444, -6.009, 15.869], [-5.891, -3.413, 15.865], [-12.128, -3.767, 15.913], [-7.18, -1.136, 15.907], [-6.159, 2.672, 15.925], [-4.788, 0.307, 15.976], [-8.263, -4.884, 15.976], [-6.896, -7.309, 16.021], [-11.044, -0.025, 16.047], [-8.642, 1.381, 16.028], [-3.39, -2.128, 16.058], [-1.035, -0.738, 16.054], [-9.674, -2.453, 16.094], [-3.998, -4.056, 17.122], [-6.339, -5.375, 17.108], [-10.21, -4.424, 17.121], [-8.079, 3.278, 17.139], [-6.701, 0.804, 17.146], [-9.095, -0.52, 17.162], [-2.924, -0.204, 17.199], [-5.346, -1.609, 17.234], [-4.962, -7.811, 17.239], [-7.706, -2.97, 17.239], [-11.622, -1.937, 17.247], [-8.821, -6.774, 17.243], [-1.486, -2.647, 17.318], [-1.52, -2.642, 19.617], [-3.971, -4.024, 19.529], [-11.575, -1.938, 19.576], [-4.983, -7.821, 19.576], [-2.912, -0.219, 19.56], [-5.335, -1.61, 19.577], [-7.739, -2.983, 19.57], [-6.355, -5.395, 19.516], [-8.801, -6.795, 19.571], [-6.718, 0.824, 19.532], [-9.125, -0.549, 19.54], [-10.19, -4.378, 19.513], [-8.093, 3.249, 19.532], [-3.434, -2.127, 20.939], [-5.854, -3.502, 20.946], [-4.468, -5.912, 20.931], [-6.894, -7.308, 20.919], [-4.813, 0.294, 20.919], [-7.235, -1.077, 20.931], [-9.657, -2.463, 20.896], [-8.28, -4.886, 20.909], [-6.199, 2.725, 20.927], [-8.612, 1.342, 20.947], [-11.049, -0.043, 20.937], [-12.076, -3.847, 20.92], [-1.003, -0.732, 20.935], [-1.53, -2.642, 22.285], [-3.95, -4.022, 22.344], [-11.557, -1.943, 22.282], [-4.977, -7.822, 22.245], [-2.922, -0.218, 22.298], [-5.336, -1.602, 22.312], [-7.764, -2.972, 22.267], [-6.378, -5.401, 22.252], [-8.802, -6.8, 22.254], [-6.705, 0.812, 22.283], [-9.144, -0.571, 22.281], [-10.18, -4.358, 22.264], [-8.088, 3.245, 22.302]]}}, {"contact_face": "(101)", "contact_strains_percent": [6.1, -1.2], "area_angstrom2": 81.0, "formula": "Cd36Fe31Se20Si50Te21", "electron_barrier_eV": 0.19, "hole_barrier_eV": 0.91, "interface_energy_J_per_m2": 2.03, "k_mesh": [4, 2, 1], "largest_force_eV_per_angstrom": 0.104, "relaxation_settled": true, "thickest_mixed_layer_angstrom": 0.0, "contact_atoms": 81, "contact_atoms_over_3.6_angstrom_from_the_semiconductors": 52, "structure_from_the_learned_potential": {"lattice_angstrom": [[4.5, 4.501, 0.0], [-9.0, 9.002, 0.0], [-0.344, 0.156, 42.895]], "species": ["Si", "Si", "Si", "Si", "Si", "Fe", "Fe", "Fe", "Fe", "Fe", "Si", "Si", "Si", "Si", "Si", "Si", "Si", "Si", "Si", "Si", "Fe", "Fe", "Fe", "Fe", "Fe", "Se", "Se", "Se", "Se", "Cd", "Te", "Cd", "Cd", "Cd", "Te", "Te", "Te", "Te", "Cd", "Cd", "Cd", "Cd", "Se", "Se", "Se", "Se", "Cd", "Cd", "Cd", "Cd", "Te", "Te", "Te", "Te", "Cd", "Cd", "Cd", "Cd", "Se", "Se", "Se", "Se", "Cd", "Cd", "Cd", "Cd", "Te", "Te", "Te", "Te", "Cd", "Cd", "Cd", "Cd", "Se", "Se", "Se", "Se", "Cd", "Cd", "Cd", "Cd", "Te", "Te", "Te", "Te", "Cd", "Cd", "Cd", "Cd", "Se", "Se", "Se", "Se", "Cd", "Cd", "Cd", "Cd", "Te", "Te", "Te", "Te", "Fe", "Fe", "Fe", "Fe", "Fe", "Fe", "Si", "Si", "Si", "Si", "Si", "Si", "Si", "Si", "Si", "Si", "Fe", "Fe", "Fe", "Fe", "Fe", "Si", "Si", "Si", "Si", "Si", "Si", "Si", "Si", "Si", "Si", "Fe", "Fe", "Fe", "Fe", "Fe", "Si", "Si", "Si", "Si", "Si", "Si", "Si", "Si", "Si", "Si", "Fe", "Fe", "Fe", "Fe", "Fe", "Si", "Si", "Si", "Si", "Si"], "cartesian_positions_angstrom": [[-0.796, 6.668, -18.628], [-6.201, 8.45, -18.64], [-3.517, 7.566, -18.61], [0.041, 0.36, -18.588], [1.912, 5.738, -18.569], [2.657, 3.569, -18.148], [-2.713, 5.444, -18.129], [-5.437, 6.332, -18.126], [0.001, 4.515, -18.084], [-3.622, 11.762, -18.089], [-5.495, 10.388, -17.629], [-0.146, 8.643, -17.583], [-2.878, 9.518, -17.535], [0.714, 2.289, -17.489], [-1.965, 3.221, -17.485], [-1.168, 5.501, -16.314], [-6.632, 7.286, -16.247], [-4.0, 6.377, -16.232], [-4.917, 12.565, -16.199], [1.546, 4.346, -16.167], [-6.672, 11.222, -15.92], [-3.144, 4.287, -15.873], [-1.354, 9.584, -15.88], [-4.022, 10.476, -15.84], [-0.471, 3.326, -15.768], [-0.459, 7.417, -15.059], [3.334, 5.627, -15.037], [-6.01, 9.188, -14.924], [-2.753, 9.63, -14.011], [-3.315, 6.989, -13.72], [-1.798, 4.309, -13.695], [1.221, 2.508, -13.575], [-2.387, 11.159, -11.85], [2.151, 6.84, -11.779], [-4.958, 11.306, -11.033], [-4.31, 6.762, -11.022], [-0.4, 6.716, -10.958], [0.256, 2.182, -10.921], [-4.492, 9.106, -9.338], [0.024, 8.909, -9.276], [0.042, 4.543, -9.267], [-4.45, 13.362, -9.227], [-2.266, 9.026, -7.834], [-6.713, 8.981, -7.801], [2.269, 4.515, -7.791], [-2.242, 4.482, -7.808], [-2.25, 6.751, -6.324], [-2.25, 11.252, -6.324], [-6.75, 11.252, -6.324], [2.25, 6.751, -6.324], [0.0, 6.751, -4.631], [-4.5, 6.751, -4.631], [-4.5, 11.252, -4.631], [0.0, 2.25, -4.631], [0.0, 9.002, -2.94], [-4.5, 9.002, -2.94], [0.0, 0.0, -2.94], [0.0, 4.501, -2.94], [-2.25, 9.002, -1.47], [-6.75, 9.002, -1.47], [2.25, 4.501, -1.47], [-2.25, 4.501, -1.47], [-2.25, 6.751, 0.0], [-2.25, 11.252, 0.0], [-6.75, 11.252, 0.0], [2.25, 6.751, 0.0], [0.0, 6.751, 1.693], [-4.5, 6.751, 1.693], [-4.5, 11.252, 1.693], [0.0, 2.25, 1.693], [0.0, 9.002, 3.384], [-4.5, 9.002, 3.384], [0.0, 0.0, 3.384], [0.0, 4.501, 3.384], [-2.25, 9.002, 4.854], [-6.75, 9.002, 4.854], [2.25, 4.501, 4.854], [-2.25, 4.501, 4.854], [-2.25, 6.751, 6.324], [-2.25, 11.252, 6.324], [-6.75, 11.252, 6.324], [2.25, 6.751, 6.324], [-0.026, 6.726, 7.998], [-4.502, 6.803, 8.022], [-4.494, 11.248, 8.071], [0.027, 2.195, 8.009], [-0.084, 9.007, 9.602], [0.161, 4.453, 9.649], [-4.608, 9.006, 9.784], [-8.87, 9.006, 9.792], [-2.292, 4.339, 11.036], [2.359, 4.608, 11.089], [-2.279, 9.139, 11.187], [-6.701, 8.69, 11.471], [-2.419, 6.719, 12.0], [2.086, 6.738, 12.746], [-2.775, 11.011, 13.242], [-5.804, 10.307, 13.331], [0.585, 3.18, 13.408], [-4.253, 7.036, 14.354], [-0.943, 6.104, 14.481], [3.832, 4.436, 14.512], [1.357, 5.191, 14.806], [-4.347, 11.105, 15.461], [1.967, 2.871, 15.515], [-0.613, 3.853, 15.596], [-1.451, 10.245, 15.578], [-3.246, 4.987, 15.612], [-2.587, 2.667, 15.744], [-3.37, 9.08, 15.862], [-0.626, 8.21, 15.946], [-6.126, 9.834, 16.046], [0.097, 1.748, 16.116], [0.994, 4.13, 17.103], [-2.735, 11.278, 17.102], [-5.409, 12.085, 17.219], [-1.774, 4.89, 17.308], [-4.492, 5.825, 17.305], [-1.94, 8.992, 17.811], [0.793, 8.125, 17.835], [-4.607, 9.912, 17.82], [1.681, 1.849, 17.883], [-1.002, 2.755, 17.896], [1.594, 6.01, 18.306], [-1.109, 6.881, 18.306], [-6.555, 8.668, 18.302], [-3.827, 7.785, 18.311], [-0.262, 0.567, 18.338], [-0.385, 9.147, 19.575], [-2.174, 3.754, 19.616], [-3.068, 10.057, 19.549], [-5.766, 10.946, 19.586], [0.525, 2.867, 19.599], [-2.296, 7.886, 20.152], [0.406, 6.986, 20.167], [-5.002, 8.775, 20.136], [-7.712, 9.66, 20.149], [-1.403, 1.562, 20.166], [-4.214, 6.609, 20.661], [-1.515, 5.72, 20.684], [-6.926, 7.504, 20.667], [3.874, 3.904, 20.681], [1.176, 4.816, 20.681], [-0.763, 7.988, 21.931], [-2.559, 2.58, 21.954], [-3.474, 8.888, 21.92], [-6.16, 9.777, 21.918], [0.127, 1.682, 21.934], [-2.684, 6.721, 22.456], [0.022, 5.817, 22.482], [-5.393, 7.602, 22.441], [-8.093, 8.52, 22.468], [2.707, 4.914, 22.466], [-4.605, 5.45, 23.012], [-1.896, 4.541, 23.048], [-2.829, 10.848, 23.024], [-5.505, 11.744, 23.004], [0.775, 3.63, 23.03]]}, "structure_relaxed_in_r2scan": {"lattice_angstrom": [[4.5, 4.501, 0.0], [-9.0, 9.002, 0.0], [-0.338, 0.156, 42.971]], "species": ["Si", "Si", "Si", "Si", "Si", "Fe", "Fe", "Fe", "Fe", "Fe", "Si", "Si", "Si", "Si", "Si", "Si", "Si", "Si", "Si", "Si", "Fe", "Fe", "Fe", "Fe", "Fe", "Se", "Se", "Se", "Se", "Cd", "Te", "Cd", "Cd", "Cd", "Te", "Te", "Te", "Te", "Cd", "Cd", "Cd", "Cd", "Se", "Se", "Se", "Se", "Cd", "Cd", "Cd", "Cd", "Te", "Te", "Te", "Te", "Cd", "Cd", "Cd", "Cd", "Se", "Se", "Se", "Se", "Cd", "Cd", "Cd", "Cd", "Te", "Te", "Te", "Te", "Cd", "Cd", "Cd", "Cd", "Se", "Se", "Se", "Se", "Cd", "Cd", "Cd", "Cd", "Te", "Te", "Te", "Te", "Cd", "Cd", "Cd", "Cd", "Se", "Se", "Se", "Se", "Cd", "Cd", "Cd", "Cd", "Te", "Te", "Te", "Te", "Fe", "Fe", "Fe", "Fe", "Fe", "Fe", "Si", "Si", "Si", "Si", "Si", "Si", "Si", "Si", "Si", "Si", "Fe", "Fe", "Fe", "Fe", "Fe", "Si", "Si", "Si", "Si", "Si", "Si", "Si", "Si", "Si", "Si", "Fe", "Fe", "Fe", "Fe", "Fe", "Si", "Si", "Si", "Si", "Si", "Si", "Si", "Si", "Si", "Si", "Fe", "Fe", "Fe", "Fe", "Fe", "Si", "Si", "Si", "Si", "Si"], "cartesian_positions_angstrom": [[-0.794, 6.672, -18.646], [-6.219, 8.441, -18.655], [-3.523, 7.564, -18.646], [0.037, 0.358, -18.625], [1.92, 5.746, -18.621], [2.643, 3.561, -18.16], [-2.722, 5.434, -18.152], [-5.448, 6.312, -18.143], [0.008, 4.523, -18.09], [-3.654, 11.742, -18.099], [-5.534, 10.39, -17.626], [-0.136, 8.63, -17.557], [-2.893, 9.51, -17.528], [0.71, 2.287, -17.501], [-1.945, 3.225, -17.513], [-1.177, 5.473, -16.316], [-6.67, 7.259, -16.255], [-3.982, 6.319, -16.25], [-4.936, 12.526, -16.177], [1.535, 4.319, -16.192], [-6.7, 11.206, -15.906], [-3.09, 4.241, -15.882], [-1.373, 9.58, -15.872], [-4.045, 10.472, -15.818], [-0.471, 3.318, -15.774], [-0.488, 7.414, -15.091], [3.281, 5.592, -15.049], [-6.016, 9.149, -14.945], [-2.733, 9.716, -13.955], [-3.3, 7.042, -13.758], [-1.774, 4.306, -13.665], [1.224, 2.666, -13.573], [-2.356, 11.224, -11.811], [2.158, 6.816, -11.788], [-4.935, 11.332, -11.013], [-4.271, 6.782, -11.008], [-0.393, 6.713, -10.933], [0.265, 2.172, -10.889], [-4.48, 9.119, -9.331], [0.031, 8.917, -9.271], [0.032, 4.531, -9.251], [-4.453, 13.366, -9.179], [-2.253, 9.03, -7.816], [-6.696, 8.983, -7.78], [2.265, 4.514, -7.766], [-2.243, 4.486, -7.784], [-2.25, 6.751, -6.324], [-2.25, 11.252, -6.324], [-6.75, 11.252, -6.324], [2.25, 6.751, -6.324], [0.0, 6.751, -4.631], [-4.5, 6.751, -4.631], [-4.5, 11.252, -4.631], [0.0, 2.25, -4.631], [0.0, 9.002, -2.94], [-4.5, 9.002, -2.94], [0.0, 0.0, -2.94], [0.0, 4.501, -2.94], [-2.25, 9.002, -1.47], [-6.75, 9.002, -1.47], [2.25, 4.501, -1.47], [-2.25, 4.501, -1.47], [-2.25, 6.751, 0.0], [-2.25, 11.252, 0.0], [-6.75, 11.252, 0.0], [2.25, 6.751, 0.0], [0.0, 6.751, 1.693], [-4.5, 6.751, 1.693], [-4.5, 11.252, 1.693], [0.0, 2.25, 1.693], [0.0, 9.002, 3.384], [-4.5, 9.002, 3.384], [0.0, 0.0, 3.384], [0.0, 4.501, 3.384], [-2.25, 9.002, 4.854], [-6.75, 9.002, 4.854], [2.25, 4.501, 4.854], [-2.25, 4.501, 4.854], [-2.25, 6.751, 6.324], [-2.25, 11.252, 6.324], [-6.75, 11.252, 6.324], [2.25, 6.751, 6.324], [-0.021, 6.718, 7.986], [-4.5, 6.812, 8.0], [-4.495, 11.262, 8.058], [0.03, 2.211, 8.001], [-0.062, 9.013, 9.573], [0.181, 4.454, 9.672], [-4.602, 9.016, 9.772], [-8.839, 9.026, 9.798], [-2.29, 4.351, 11.002], [2.386, 4.672, 11.079], [-2.254, 9.127, 11.134], [-6.691, 8.661, 11.426], [-2.372, 6.718, 11.998], [2.071, 6.792, 12.77], [-2.792, 10.894, 13.226], [-5.826, 10.308, 13.294], [0.597, 3.192, 13.362], [-4.243, 7.034, 14.307], [-0.826, 6.117, 14.442], [3.891, 4.436, 14.504], [1.422, 5.219, 14.82], [-4.372, 11.077, 15.432], [1.985, 2.915, 15.504], [-0.594, 3.861, 15.563], [-1.447, 10.273, 15.553], [-3.356, 4.941, 15.551], [-2.551, 2.676, 15.815], [-3.347, 9.085, 15.86], [-0.702, 8.213, 15.955], [-6.163, 9.824, 16.035], [0.125, 1.778, 16.073], [0.968, 4.09, 17.14], [-2.759, 11.287, 17.092], [-5.413, 12.077, 17.204], [-1.824, 4.879, 17.239], [-4.498, 5.812, 17.3], [-1.931, 9.023, 17.817], [0.771, 8.107, 17.824], [-4.618, 9.899, 17.806], [1.678, 1.848, 17.869], [-1.009, 2.759, 17.87], [1.58, 5.994, 18.312], [-1.151, 6.868, 18.304], [-6.573, 8.66, 18.304], [-3.829, 7.781, 18.322], [-0.266, 0.563, 18.323], [-0.382, 9.148, 19.589], [-2.187, 3.754, 19.602], [-3.086, 10.06, 19.562], [-5.765, 10.94, 19.591], [0.509, 2.855, 19.607], [-2.305, 7.877, 20.15], [0.388, 6.977, 20.166], [-5.019, 8.762, 20.139], [-7.72, 9.66, 20.156], [-1.412, 1.56, 20.163], [-4.218, 6.603, 20.694], [-1.53, 5.712, 20.701], [-6.943, 7.505, 20.698], [3.867, 3.9, 20.694], [1.168, 4.813, 20.697], [-0.762, 7.987, 21.961], [-2.56, 2.58, 21.967], [-3.477, 8.885, 21.949], [-6.167, 9.776, 21.947], [0.12, 1.679, 21.957], [-2.676, 6.733, 22.502], [0.02, 5.812, 22.515], [-5.402, 7.607, 22.485], [-8.099, 8.529, 22.517], [2.703, 4.902, 22.496], [-4.609, 5.445, 23.061], [-1.898, 4.539, 23.081], [-2.837, 10.843, 23.073], [-5.513, 11.735, 23.049], [0.77, 3.629, 23.072]]}}], "notes_on_the_results": {"notes": ["in cells 1 and 2 the two interfaces together are rich in the semiconductor's anions, as the search could choose among a face's endings and add atoms; a real contact with fewer to draw on could have another barrier", "at electron barriers under 0.14 eV the Fermi level is inside r²SCAN's own conduction band, whose electrons may hold the barrier up", "the search could add or remove atoms at the chemical potentials given, as if from a reservoir, and the interface energy includes what that gained; had the two crystals been their only source, with pure elements left over or the alloy's proportions shifted, the same cells would give 2.37 J/m², or less if those elements reacted in turn", "along (001) this ordered alloy is a stack of pure planes, and the search tried only three of each face's four endings, so which parent compound's layer meets the contact, and a surplus of up to a plane, may come from that limit or from only a slight preference"]}, "run_times": ["structure search with the learned potential PET-MAD, 5 runs (78 to 198 atoms): 533 to 1,431 s each on 16 vCPUs (AMD EPYC, Intel Xeon).", "r²SCAN relaxation in our DFT code (198 atoms): 500 s on 60 vCPUs (Intel Xeon).", "r²SCAN single point in our DFT code (198 atoms): 2,280 s on 60 vCPUs (Intel Xeon).", "r²SCAN relaxation in our DFT code (158 atoms): 254 s on 16 vCPUs (AMD EPYC).", "r²SCAN single point in our DFT code (158 atoms): 734 s on 16 vCPUs (Intel Xeon)."]}